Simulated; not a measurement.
{"formula": "Y0.5Gd0.5TiO3", "space_group": "Pnma", "property": "random alloy", "of": {"alloy": "Y1-xGdxTiO3", "x": 0.5}, "method": {"name": "r²SCAN+U (U = 1.4 eV on Ti) on a special quasirandom cell of 80 atoms, at 0 K and without the entropy of mixing; the gap is HSE06's without spin–orbit coupling, from that cell's highest filled level to its lowest empty one", "program": "The DFT code, and icet 4.0 for the arrangement", "known_error": "In our tests on seven magnetic oxides of Ti or V, HSE06's gap was 0.9 to 2.2 eV wider than the measured one."}, "notes": ["The gap is that of one small arrangement, whose outermost levels may lie on a few atoms, so it can differ in a larger cell.", "HSE06 can hold up the moments of an open d shell, and open a false gap in a compound that is really a metal, or make a real gap far too wide.", "r²SCAN+U can choose the wrong magnetic order for an end member, or give one to a crystal that really has none.", "The distances are means over each shared site's 8 nearest atoms."], "caution": "Some of these results are doubtful; see the notes after them.", "structure": {"cell": {"a": 5.738, "b": 7.635, "c": 5.36}, "sites": [[{"Y": 0.5, "Gd": 0.5}, "4c", 0.0742, 0.25, 0.4772], ["Ti", "4a", 0, 0, 0], ["O", "4c", 0.4599, 0.25, 0.6203], ["O", "8d", 0.1908, 0.5568, 0.6917]], "relaxed_in": "r²SCAN+U", "starting_structure": "one between the relaxed YTiO3 and GdTiO3, both begun in the structure of YTiO3, which is a measured one from the Crystallography Open Database"}, "values": {"band_gap_eV": 2.11, "mixing_energy_meV_per_atom": 0.6, "interaction_parameter_eV_per_shared_site": 0.012, "formation_energy_eV_per_atom": -3.571, "net_spin_moment_μB_per_atom": 0.5, "mean_sizes_of_spin_moments_in_atomic_spheres_μB": {"Gd": 6.82, "Ti": 0.67}, "density_g_per_cm3": 6.19, "volume_Å3_per_atom": 11.74, "volume_above_vegards_law_percent": 0.0, "mean_nearest_neighbour_distances_Å": {"Y–O": 2.44, "Gd–O": 2.47}}, "ground_state": {"method": "r²SCAN+U", "program": "dft", "energy_above_hull_meV_per_atom": 1}, "notes_on_the_results": {"notes": ["The cell's spins were started in the ferrimagnetic order that was found for GdTiO3, but any on Y as they lie in YTiO3, with its ions' orbitals filled as in the end members. No other start was tried, so a lower state may exist, and a real alloy's spins may be disordered. The mixing energy is taken from each end member's own lowest state, which for YTiO3 is ferromagnetic.", "Of its spins, 16 of the 16 on Ti ended against the net moment, and none had turned over.", "A U can give moments to a compound with one d electron that really has none, as it does the metal SrVO₃, and VO₂, whose ions really pair. An end member here has similarly small moments, so the alloy's values may share that doubt.", "The structure is the supercell's average, in YTiO3's symmetry, and the atoms lie up to 0.04 Å from its sites. A learned potential took the relaxation's first steps, and DFT finished it.", "The formation energy is relative to ferromagnetic hcp Gd, hcp Y (ferromagnetic in r²SCAN, unlike the real metal; the moments lower that metal by about 40 meV per Y atom), Ti's fitted energy and O₂'s fitted energy."]}, "run_times": {"this_property": ["r²SCAN+U single point, 13 runs (spin-polarised): from 8 s (20 atoms, 36 k-points) to 36 s (20 atoms, 180 k-points) on 16 vCPUs, summing to 4.3 min.", "r²SCAN+U single point, 18 runs: from 7 s (20 atoms, 24 k-points, spin-polarised, light settings) to 7.1 min (40 atoms, 100 k-points, spin-polarised) on 4 vCPUs, summing to 15 min.", "r²SCAN+U search for the lowest filling of the orbitals, 4 runs (20 atoms, 18 k-points, spin-polarised, light settings): 13 s to 2.2 min each on 4 vCPUs, summing to 4.0 min.", "r²SCAN+U relaxation (20 atoms, 90 k-points, spin-polarised, 8 steps): 5 s on one H100 GPU.", "r²SCAN+U single point with band energies, 2 runs (20 atoms, 200 k-points, spin-polarised): 33 s (bands at 15 k-points) and 73 s (bands at 72 k-points) on 4 vCPUs.", "r²SCAN+U single point with band energies (20 atoms, 200 k-points, bands at 10 k-points, spin-polarised): 16 s on 16 vCPUs (Intel Xeon).", "The learned potential PET-OMat, first guess at the structure, which DFT may not use (20 atoms): 11 s on 4 vCPUs (AMD EPYC).", "r²SCAN+U single point, 26 runs (20 atoms, spin-polarised): from 13 s to 34 s (both of those: 36 k-points, light settings) on 4 vCPUs, summing to 9.7 min.", "r²SCAN+U single point, 20 runs (spin-polarised): from 9 s (20 atoms, 36 k-points, light settings) to 4.4 min (80 atoms, 48 k-points) on 16 vCPUs (AMD EPYC), summing to 8.8 min.", "r²SCAN+U relaxation, 3 runs (spin-polarised): from 14 s (20 atoms, 36 k-points, 6 steps) to 6.8 min (80 atoms, 3×3×3 k-mesh, 7 steps) on 16 vCPUs (AMD EPYC), summing to 7.5 min.", "r²SCAN+U single point with band energies, 5 runs (spin-polarised): from 14 s (20 atoms, 180 k-points, bands at 10 k-points) to 7.3 min (80 atoms, 48 k-points, bands at 36 k-points) on 16 vCPUs (AMD EPYC), summing to 13 min.", "The learned potential PET-OMat, relaxations of the shaken end members, with the choice of their supercell (80 atoms): 48 s on 4 vCPUs (AMD EPYC).", "icet and the learned potential PET-OMat, search for a special quasirandom structure, and its relaxation to start DFT from (80 atoms): 43 s on 4 vCPUs (AMD EPYC).", "HSE06 single point with band energies (80 atoms, 8 k-points, bands at 2 k-points, spin-polarised): 4.1 min on 32 vCPUs (AMD EPYC).", "Together these used 13 vCPU-hours and 5 s of an H100.", "Its runs, timed or not, include those on its pure end members."]}}